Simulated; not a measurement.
{"formula": "Cs3PmEr2S6", "space_group": "C2/m", "property": "electric field gradients and quadrupole couplings", "method": {"name": "r²SCAN+rVV10", "program": "our DFT code", "known_error": "In our tests on 74 crystals, 83 quadrupole couplings of various elements lay typically 10% from the measured ones, and within 25% four times in five, though small ones can be far off."}, "notes": ["The gradients are for atoms at rest. Vzz is the tensor's principal value of largest size. A coupling is the size of eQVzz/h, for the isotope's tabulated quadrupole moment Q (Stone, IAEA, INDC(NDS)-0833, 2021). A site's number counts its element's sites in the structure's order.", "Any hyperfine field from the 4f moments of Pm and Er is left out.", "The remaining notes are on the crystal's structure and ground state.", "Pm and Er are calculated as trivalent, with their 4f electrons held in the core, so those moments and levels are left out. Their PAW files are pslibrary's, regenerated with an added f projector that was set by agreement with VASP.", "The gap in r²SCAN+rVV10 is usually too narrow, but the 4f levels that are left out, above all Pr's and Tb's, can really lie inside a wide gap, and make the real one narrower still."], "caution": "Some of these results are doubtful; see the notes after them.", "structure": {"cell": {"a": 7.047, "b": 12.205, "c": 8.36, "beta": 106.32}, "sites": [["Cs", "2a", 0, 0, 0], ["Cs", "4g", 0, 0.3351, 0], ["Pm", "2d", 0, 0.5, 0.5], ["Er", "4h", 0, 0.1668, 0.5], ["S", "4i", 0.2181, 0, 0.6828], ["S", "8j", 0.2326, 0.3286, 0.6836]], "relaxed_in": "r²SCAN+rVV10", "starting_structure": "a calculated one from the Alexandria database"}, "values": {"sites": {"Cs1": {"Vzz_1e21_V_per_m2": -17.9, "asymmetry": 0.02, "isotope": "133Cs", "quadrupole_coupling_size_MHz": 1.49, "highest_NQR_line_MHz": 0.318}, "Cs2": {"Vzz_1e21_V_per_m2": -17.8, "asymmetry": 0.01, "isotope": "133Cs", "quadrupole_coupling_size_MHz": 1.48, "highest_NQR_line_MHz": 0.316}, "Pm": {"Vzz_1e21_V_per_m2": null}, "Er": {"Vzz_1e21_V_per_m2": null}, "S1": {"Vzz_1e21_V_per_m2": -0.48, "asymmetry": 0.87, "Vzz_axis": "at 82° to its shortest bond (to Er)", "isotope": "33S", "quadrupole_coupling_size_MHz": 0.806, "highest_NQR_line_MHz": 0.451}, "S2": {"Vzz_1e21_V_per_m2": -0.46, "asymmetry": 0.76, "Vzz_axis": "at 84° to its shortest bond (to Er)", "isotope": "33S", "quadrupole_coupling_size_MHz": 0.771, "highest_NQR_line_MHz": 0.421}}}, "ground_state": {"method": "r²SCAN+rVV10", "program": "our DFT code", "energy_above_hull_meV_per_atom": 6, "magnetic_order_without_4f_moments": "none"}, "notes_on_the_results": {"notes": ["In 10²¹ V/m², Vzz comes out as +6.24 (asymmetry 0.05) at Pm and +4.12 (asymmetry 0.03) at Er. That isn't given as a value, since the 4f electrons are frozen as a round shell, which leaves out their own gradient.", "By Löwdin's projections, S1's p orbital along the axis of Vzz holds 1.59 electrons, and the two across it 1.60 each on average; S2's p orbital along the axis of Vzz holds 1.59 electrons, and the two across it 1.60 each on average. These counts move charge from anions to cations, so they compare only between sites with like neighbours, and to about 0.03 electron. In our tests an imbalance of under 0.2 electron followed the gradient poorly.", "Where the asymmetry is near 1, Vzz's sign and axis say little."]}, "run_times": {"this_property": ["Our DFT code, r²SCAN+rVV10 single point with electric field gradients (12 atoms, 108 k-points): 10 s on 16 vCPUs (Intel Xeon).", "Our DFT code, r²SCAN+rVV10 single point (12 atoms, 108 k-points): 16 s on 16 vCPUs (Intel Xeon).", "Together these used 6.9 vCPU-minutes."]}}